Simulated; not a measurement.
{"material": "Hf0.5Zr0.5O2 with La on 3.12% of the cation sites and Ta on 3.12% of the cation sites, stress-free", "series": ["Hf0.5Zr0.5O2 with 1 X on cation sites and 1 Ta on cation sites, in a cell of 32 formula units, stress-free: the element X changes", "Hf0.5Zr0.5O2 with 1 La on cation sites and 1 X on cation sites, in a cell of 32 formula units, stress-free: the element X changes", "Fluorite oxides with 1 La on cation sites and 1 Ta on cation sites, in a cell of 32 formula units, stress-free: the host changes", "Hf0.5Zr0.5O2 with n La on cation sites and n Ta on cation sites, in a cell of 32 formula units, stress-free: the number n changes"], "method": "Plane-wave PAW DFT in our DFT code, with static nuclei, in a neutral periodic cell of 32 formula units, Hf15Zr15LaTaO64. Structures were searched with the learned potential PET-MAD, which also proposed the steps, and relaxed on r²SCAN+rVV10's forces at the k-point (¼, ¼, ¼). Values in r²SCAN, PBEsol and LDA are each relaxed again in that functional, on its own lattice, and HSE06's are single points on the r²SCAN+rVV10 structures. Energies, gaps and charges are taken on four k-points that include Γ, after a search for lower electronic states, which also tries spin in the main method, and in the others if the gap is narrow. A gap is between the last filled and the first empty level there, a defect's included. The smooth cutoff is centred at 570 eV, or 510 eV in HSE06. The cell's edges are free and its angles held. The polar phase's long axis is a, its polar and spacer layers alternate along b, and its polar axis is c. Space groups are those of the pure oxides. The starting state was tested for a plateau by relaxing its atoms further, towards 0.001 eV/Å, and then its cell if they moved, and any fall of over 0.5 meV per formula unit was kept. The reversed states and any minimum on a route weren't tested so. The cations are in one fixed quasi-random arrangement. Coordinations are Hoppe's effective ones, with their weighted bond lengths. The dopants' and vacancies' sites aren't searched again in the reversed state, so it can differ in energy. Uniform reversal is a climbing elastic band on which the rows of anions along c are held in step, as is the ions' net shift along a and b. The atoms are otherwise free. A barrier is its top over the starting state. That top wasn't tested for a second unstable direction, so a lower way may lie beside it. The polarisation is half the charge that a reversal moves along c, by Berry phases. Those phases, and the images' and the reversed state's energies, are at (¼, ¼, ¼). The steepest slope is the field along c at which the band's own path would run downhill throughout. Nothing is relaxed in a field, so it only estimates the intrinsic coercive field. Real films switch by nuclei and moving walls, at lower fields. The free path holds no atoms, and its barrier depends on the cell's size. It was searched with PET-MAD, on which its way between the saddles rests. The other methods have only the saddle that is highest in the main one.", "known_errors": ["The checks against measurements give mean differences, for r²SCAN+rVV10 unless another method is named. Our marks were set beforehand. A value's is in brackets, and changes between compositions or stresses have to be within 50% of their size, with 80% going the right way.", "The polarisation by the tetragonal route, against spontaneous ones inferred from Y-doped HfO2 films: 12% off on 3 values (mark 20%). This met our marks.", "That polarisation, against √3 times the remanent one of (111) HfO2 films with Ce, Y or Zr: 2.1 times as large on 5 values (mark 20%); the changes are 46% off; 2 of 2 go the right way. This missed our marks. A remanent value counts only the part of a film that is polar and switches.", "The steepest slope of a uniform reversal's energy against its polarisation, on the route where it's least, against the coercive fields along c of (111) HfO2 films with Ce, Y or Zr: 7.7 times as large on 5 values (mark 50%). This missed our marks. Films switch by nuclei and moving walls.", "Barriers have no measured values. Other dopants weren't checked, nor the effects of vacancies or strain.", "VASP's r²SCAN+rVV10 differs by 4% on 22 barriers (of 74 meV per formula unit on average).", "In undoped crystals, on 24 barriers (of 106 meV per formula unit on average), the differences from the RPA are 5% for r²SCAN+rVV10, 7% for r²SCAN, 5% for PBEsol, 9% for LDA and 12% for HSE06.", "The free path is searched twice, the second time harder, and the lower sound one is kept. ", "Our DFT code warns that the Berry phases' mesh is coarse, but 2×2×4 k-points changed 15 polarisations by 0.3% at most.", "Another quasi-random arrangement of the dopants changed 48 uniform barriers by 11% on average, and 37 meV per formula unit at most."], "starting_state": {"r²SCAN+rVV10": {"a_b_c_A": [5.263, 5.058, 5.08], "volume_per_cation_site_A3": 33.81, "by_element": {"La": {"coordination": 6.8, "bond_A": 2.364, "bader_charge_e": 2.15}, "Hf": {"bond_A": 2.134, "bader_charge_e": 2.73}, "Zr": {"bond_A": 2.145, "bader_charge_e": 2.69}, "Ta": {"coordination": 6.5, "bond_A": 2.047, "bader_charge_e": 3.04}, "O": {"coordination": 3.4, "bond_A": 2.137, "bader_charge_e": -1.35}}, "mean_anion_shifts_from_fluorite_A": {"tetragonal_along_a": 0.355, "polar_along_c": 0.284, "antipolar_along_c": 0.281}}, "gap_eV": {"r²SCAN+rVV10": 4.17, "HSE06": 5.31}}, "uniform_reversal": {"by the tetragonal structure": {"motion": "The threefold oxygens go back through their fluorite sites, and the same layers end polar.", "barrier_meV_per_formula_unit": {"r²SCAN+rVV10": 56.6, "r²SCAN": 66.9, "PBEsol": 53.6, "LDA": 50.2, "HSE06": 54.3}, "polarisation_uC_per_cm2": {"r²SCAN+rVV10": 52.8, "r²SCAN": 50.7, "PBEsol": 53.3, "LDA": 55.7}, "steepest_slope_as_a_field_there_and_back_MV_per_cm": {"r²SCAN+rVV10": [13.7, 13.3], "r²SCAN": [17.7, 12.7], "PBEsol": [13.7, 12.8], "LDA": [13.1, 13.3]}, "reversed_state's_energy_meV_per_formula_unit": {"r²SCAN+rVV10": -3.3, "r²SCAN": -3.0, "PBEsol": -2.8, "LDA": -3.3}, "r²SCAN+rVV10": {"tetragonal_minimum": "yes", "anions'_mean_travel_against_the_cations_A": 0.569, "effective_charge_of_an_anion_over_that_travel_e": -1.96, "images": {"charge_switched_uC_per_cm2": [0.0, 7.3, 14.4, 22.1, 32.1, 41.2, 54.6, 66.4, 73.0, 84.1, 91.9, 98.6, 105.5], "energy_meV_per_formula_unit": [0.0, 8.1, 27.0, 47.0, 56.5, 52.4, 46.8, 50.4, 52.0, 41.3, 21.4, 4.1, -3.3], "largest_force_left_eV_per_A": 0.03}}, "top": {"r²SCAN+rVV10": {"a_b_c_A": [5.242, 5.085, 5.087], "volume_per_cation_site_A3": 33.9, "by_element": {"La": {"coordination": 7.7, "bond_A": 2.39, "bader_charge_e": 2.15}, "Hf": {"coordination": 6.3, "bond_A": 2.124, "bader_charge_e": 2.73}, "Zr": {"coordination": 6.3, "bond_A": 2.139, "bader_charge_e": 2.69}, "Ta": {"coordination": 4.9, "bond_A": 1.968, "bader_charge_e": 3.01}, "O": {"coordination": 3.1, "bond_A": 2.129, "bader_charge_e": -1.35}}, "mean_anion_shifts_from_fluorite_A": {"tetragonal_along_a": 0.299, "polar_along_c": 0.102, "antipolar_along_c": 0.072}}, "gap_eV": {"r²SCAN+rVV10": 4.32, "HSE06": 5.47}}}, "with the layers changing roles": {"motion": "The spacer layers turn polar as the polar ones turn into spacers. Halfway is the Pbcn structure, or the tetragonal one where the antipolar shift vanishes.", "barrier_meV_per_formula_unit": {"r²SCAN+rVV10": 82.5, "r²SCAN": 55.3, "PBEsol": 82.4, "HSE06": 42.8}, "HSE06_along_the_band": {"about": "The r²SCAN+rVV10 top is image 8, where the start is 0. HSE06 was run on each inner image whose r²SCAN+rVV10 energy over the start is positive and exceeds 80% of HSE06's at that top, and its highest counts as its top. Its own path wasn't relaxed.", "energy_by_image_meV_per_formula_unit": {"2": 25.5, "3": 36.1, "4": 27.9, "5": 18.0, "6": 9.7, "7": 21.4, "8": 36.6, "9": 42.8, "10": 29.5}}, "another_way": "In r²SCAN+rVV10 this band keeps an antipolar shift halfway, as the Pbcn structure does. A second band to the same state, begun by the tetragonal structure, has a barrier of 56.0 meV per formula unit. So this route's other values aren't for the lowest way to that state.", "polarisation_uC_per_cm2": {"r²SCAN+rVV10": 52.7, "r²SCAN": 50.7, "PBEsol": 53.3, "LDA": 55.6}, "steepest_slope_as_a_field_there_and_back_MV_per_cm": {"r²SCAN+rVV10": [13.4, 14.4], "r²SCAN": [10.6, 11.3], "PBEsol": [13.5, 14.2]}, "reversed_state's_energy_meV_per_formula_unit": {"r²SCAN+rVV10": -0.4, "r²SCAN": -0.1, "PBEsol": -0.4, "LDA": -0.8}, "no_field": "In LDA the band takes another way, or is too irregular for one.", "antipolar_shift_near_halfway_A": {"r²SCAN+rVV10": 0.38, "r²SCAN": 0.39, "PBEsol": 0.37, "LDA": 0.01}, "r²SCAN+rVV10": {"anions'_mean_travel_against_the_cations_A": 0.568, "effective_charge_of_an_anion_over_that_travel_e": -1.96, "images": {"charge_switched_uC_per_cm2": [0.0, 10.1, 21.3, 32.4, 43.7, 48.0, 52.1, 56.1, 62.3, 72.3, 83.2, 94.9, 105.4], "energy_meV_per_formula_unit": [0.0, 13.6, 44.4, 69.3, 78.7, 77.5, 76.1, 79.1, 82.6, 74.4, 47.7, 13.6, -0.4], "largest_force_left_eV_per_A": 0.04}}, "top": {"r²SCAN+rVV10": {"a_b_c_A": [5.558, 5.031, 5.155], "volume_per_cation_site_A3": 36.03, "by_element": {"La": {"coordination": 6.5, "bond_A": 2.375, "bader_charge_e": 2.16}, "Hf": {"coordination": 5.8, "bond_A": 2.084, "bader_charge_e": 2.73}, "Zr": {"coordination": 5.7, "bond_A": 2.099, "bader_charge_e": 2.7}, "Ta": {"coordination": 5.6, "bond_A": 1.986, "bader_charge_e": 3.05}, "O": {"coordination": 2.8, "bond_A": 2.091, "bader_charge_e": -1.35}}, "mean_anion_shifts_from_fluorite_A": {"tetragonal_along_a": 0.488, "polar_along_c": -0.06, "antipolar_along_c": 0.311}}, "gap_eV": {"r²SCAN+rVV10": 4.6, "HSE06": 5.73}}}, "across the cation planes": {"motion": "The threefold oxygens go on through a plane of cations, by the Pbcm structure. That moves charge the opposite way to the other two routes.", "barrier_meV_per_formula_unit": {"r²SCAN+rVV10": 142.9, "r²SCAN": 155.7, "PBEsol": 145.8, "LDA": 141.9, "HSE06": 174.8}, "polarisation_uC_per_cm2": {"r²SCAN+rVV10": 67.5, "r²SCAN": 68.9, "PBEsol": 67.3, "LDA": 67.0}, "steepest_slope_as_a_field_there_and_back_MV_per_cm": {"r²SCAN+rVV10": [15.6, 16.2], "r²SCAN": [16.7, 17.2], "PBEsol": [16.3, 17.0], "LDA": [16.8, 17.8]}, "reversed_state's_energy_meV_per_formula_unit": {"r²SCAN+rVV10": 0.7, "r²SCAN": 1.1, "PBEsol": 0.8, "LDA": 0.3}, "r²SCAN+rVV10": {"anions'_mean_travel_against_the_cations_A": 0.7, "effective_charge_of_an_anion_over_that_travel_e": -2.03, "images": {"charge_switched_uC_per_cm2": [0.0, 8.1, 18.7, 32.5, 49.2, 68.2, 86.4, 102.3, 115.9, 126.7, 135.0], "energy_meV_per_formula_unit": [0.0, 8.6, 37.1, 82.4, 125.4, 142.7, 126.5, 85.2, 39.4, 9.6, 0.7], "largest_force_left_eV_per_A": 0.04}}, "top": {"r²SCAN+rVV10": {"a_b_c_A": [5.282, 4.998, 5.002], "volume_per_cation_site_A3": 33.01, "by_element": {"La": {"coordination": 6.9, "bond_A": 2.389, "bader_charge_e": 2.14}, "Hf": {"coordination": 6.3, "bond_A": 2.121, "bader_charge_e": 2.72}, "Zr": {"coordination": 6.1, "bond_A": 2.129, "bader_charge_e": 2.67}, "Ta": {"coordination": 5.8, "bond_A": 2.005, "bader_charge_e": 3.02}, "O": {"coordination": 3.1, "bond_A": 2.111, "bader_charge_e": -1.34}}, "mean_anion_shifts_from_fluorite_A": {"tetragonal_along_a": 0.374, "polar_along_c": 0.627, "antipolar_along_c": 0.626}}, "gap_eV": {"r²SCAN+rVV10": 4.19, "HSE06": 5.27}}}}, "easiest_uniform_route": {"r²SCAN+rVV10": "with the layers changing roles or by the tetragonal structure (within 2 meV)", "r²SCAN": "with the layers changing roles", "note": "r²SCAN+rVV10 counts the second band with the layers changing roles. The other methods have only the first bands."}, "lowest_free_path_found": {"search": "PET-MAD relaxed 14 paths, towards 3 reversed states. The one that was kept, by its r²SCAN+rVV10 top, began as the route by the tetragonal structure, taken as a moving front. It has 2 high summits in PET-MAD, of which r²SCAN+rVV10 refined 1. No path began from the second, lower band with the layers changing roles, which might have led to a lower one.", "barrier_meV_per_formula_unit": {"r²SCAN+rVV10": 50.1, "r²SCAN": 48.4, "PBEsol": 47.1, "LDA": 41.8}, "r²SCAN+rVV10": {"barrier_eV_per_cell": 1.6, "barrier_over_the_lowest_uniform_one": 0.89, "rows_of_oxygen_at_the_top": {"under a fifth of the way": 0, "on their way": 8, "over four fifths of the way": 0}}, "top": {"r²SCAN+rVV10": {"a_b_c_A": [5.233, 5.082, 5.086], "volume_per_cation_site_A3": 33.82, "by_element": {"La": {"coordination": 7.8, "bond_A": 2.395, "bader_charge_e": 2.14}, "Hf": {"coordination": 6.3, "bond_A": 2.127, "bader_charge_e": 2.73}, "Zr": {"coordination": 6.5, "bond_A": 2.146, "bader_charge_e": 2.69}, "Ta": {"coordination": 5.3, "bond_A": 1.98, "bader_charge_e": 3.02}, "O": {"coordination": 3.2, "bond_A": 2.134, "bader_charge_e": -1.35}}, "mean_anion_shifts_from_fluorite_A": {"tetragonal_along_a": 0.29, "polar_along_c": 0.082, "antipolar_along_c": 0.056}}, "gap_eV": {"r²SCAN+rVV10": 4.41, "HSE06": 5.56}}}, "changes": {"from": "Hf0.5Zr0.5O2, stress-free", "the barrier to uniform reversal by the tetragonal structure, in meV per formula unit": {"r²SCAN+rVV10": -5.6, "r²SCAN": 5.8, "PBEsol": -5.6, "HSE06": -5.1, "methods_agree_on_the_sign": "no"}, "the barrier to uniform reversal with the layers changing roles, in meV per formula unit": {"r²SCAN+rVV10": -15.8, "r²SCAN": -14.8, "PBEsol": -14.9, "HSE06": -11.5, "methods_agree_on_the_sign": "yes among these, but there is no value in LDA"}, "the barrier to uniform reversal across the cation planes, in meV per formula unit": {"r²SCAN+rVV10": -5.3, "r²SCAN": -6.1, "PBEsol": -6.6, "LDA": -6.4, "methods_agree_on_the_sign": "yes"}, "the barrier on the lowest free path found, in meV per formula unit": {"methods_agree_on_the_sign": "yes", "note": "The two paths lead to different reversed states, by different routes, which the methods can rank differently."}, "the polarisation that reverses by the tetragonal structure, in μC/cm²": {"r²SCAN+rVV10": -1.0, "r²SCAN": -1.3, "PBEsol": -1.2, "LDA": -1.0, "methods_agree_on_the_sign": "yes"}, "the polarisation that reverses across the cation planes, in μC/cm²": {"r²SCAN+rVV10": 0.2, "r²SCAN": 0.4, "PBEsol": 0.3, "LDA": 0.3, "methods_agree_on_the_sign": "too close to tell"}}, "r²SCAN+rVV10_structure_at_the_top_by_the_tetragonal_structure": {"cell_A": [[10.483, 0.0, 0.0], [0.0, 10.17, 0.0], [0.0, 0.0, 10.174]], "fractional_positions": {"La": "0.0021 0.9985 0.0168", "Hf": "0.0060 0.0058 0.5140; 0.9984 0.2507 0.7585; 0.0038 0.5079 0.5121; 0.9903 0.7484 0.2670; 0.2563 0.2493 0.5102; 0.2583 0.7457 0.5099; 0.4950 0.2469 0.2620; 0.4927 0.2459 0.7627; 0.5078 0.5040 0.0101; 0.5102 0.4989 0.5126; 0.5002 0.7494 0.2582; 0.7443 0.0009 0.7641; 0.7548 0.2492 0.0109; 0.7577 0.2464 0.5158; 0.7551 0.7489 0.0097", "Zr": "0.9966 0.2520 0.2644; 0.0000 0.4998 0.0114; 0.9975 0.7490 0.7630; 0.2478 0.9995 0.2648; 0.2445 0.0033 0.7583; 0.2531 0.2457 0.0072; 0.2449 0.5033 0.7611; 0.2584 0.7497 0.0146; 0.5046 0.0034 0.0125; 0.5064 0.0019 0.5108; 0.4933 0.7474 0.7608; 0.7439 0.0091 0.2618; 0.7441 0.5039 0.2627; 0.7458 0.5011 0.7631; 0.7544 0.7520 0.5141", "Ta": "0.2465 0.5021 0.2572", "O": "0.1522 0.1319 0.1468; 0.1020 0.1385 0.3927; 0.1504 0.1292 0.6330; 0.1156 0.1432 0.8797; 0.0925 0.3814 0.1487; 0.1666 0.3912 0.3909; 0.0934 0.3808 0.6388; 0.1580 0.3886 0.8986; 0.1567 0.6146 0.1396; 0.1026 0.6349 0.3889; 0.1488 0.6309 0.6370; 0.0996 0.6312 0.8921; 0.1123 0.8619 0.1660; 0.1653 0.8953 0.4185; 0.0867 0.8902 0.6589; 0.1635 0.8752 0.8954; 0.3968 0.1265 0.1374; 0.3544 0.1165 0.3901; 0.3985 0.1188 0.6381; 0.3557 0.1145 0.8889; 0.3357 0.3711 0.1609; 0.4142 0.3581 0.4103; 0.3395 0.3613 0.6572; 0.4102 0.3603 0.9098; 0.4001 0.6184 0.1418; 0.3449 0.6080 0.3836; 0.3990 0.6178 0.6341; 0.3535 0.6144 0.8905; 0.3527 0.8692 0.1530; 0.4117 0.8552 0.4064; 0.3400 0.8609 0.6544; 0.4104 0.8591 0.9076; 0.6425 0.1365 0.1387; 0.6032 0.1334 0.3885; 0.6487 0.1307 0.6393; 0.6015 0.1353 0.8898; 0.5851 0.3912 0.1602; 0.6638 0.3879 0.4097; 0.5897 0.3849 0.6585; 0.6582 0.3911 0.9098; 0.6482 0.6347 0.1399; 0.5979 0.6312 0.3891; 0.6490 0.6297 0.6391; 0.6025 0.6358 0.8910; 0.5954 0.8893 0.1570; 0.6595 0.8879 0.4046; 0.5909 0.8855 0.6555; 0.6555 0.8909 0.9079; 0.8824 0.1362 0.1512; 0.8526 0.1168 0.3980; 0.9009 0.1233 0.6409; 0.8467 0.1256 0.8836; 0.8402 0.3792 0.1430; 0.9115 0.3691 0.4016; 0.8428 0.3678 0.6508; 0.9092 0.3621 0.8988; 0.9012 0.6252 0.1407; 0.8513 0.6205 0.3925; 0.8996 0.6198 0.6418; 0.8485 0.6099 0.8970; 0.8427 0.8671 0.1556; 0.9128 0.8656 0.4050; 0.8401 0.8722 0.6469; 0.8899 0.8533 0.8899"}}, "notes_on_the_results": {"doubts": ["In LDA the band with the layers changing roles settled on another way than in r²SCAN+rVV10, so its top (50.7 meV per formula unit) isn't counted as this route's barrier."]}, "run_times": ["tighter r²SCAN+rVV10 relaxations of the phases in our DFT code, 15 runs (96 atoms): 60 to 521 s each on 8 vCPUs (AMD EPYC, Intel Xeon).", "one route's r²SCAN+rVV10 relaxations and elastic bands in our DFT code, with starts and steps from PET-MAD, 4 runs (96 atoms): 944 to 1,802 s each on 8 vCPUs (AMD EPYC, Intel Xeon).", "a search for paths with PET-MAD, and its r²SCAN+rVV10 saddles in our DFT code, 2 runs (96 atoms): 952 to 2,130 s each on 16 vCPUs (AMD EPYC, Intel Xeon).", "r²SCAN+rVV10 single points in our DFT code, with a search for lower electronic states and Bader charges (96 atoms): 1,008 s on 16 vCPUs (AMD EPYC).", "the phases, bands and saddle relaxed again in r²SCAN, in our DFT code, with steps from PET-MAD (96 atoms): 2,764 s on 8 vCPUs (AMD EPYC).", "tighter r²SCAN relaxations of the phases in our DFT code (96 atoms): 603 s on 8 vCPUs (AMD EPYC).", "r²SCAN single points in our DFT code, with a search for lower electronic states (96 atoms): 757 s on 16 vCPUs (Intel Xeon).", "the phases, bands and saddle relaxed again in PBEsol, in our DFT code, with steps from PET-MAD (96 atoms): 1,390 s on 8 vCPUs (AMD EPYC).", "tighter PBEsol relaxations of the phases in our DFT code (96 atoms): 208 s on 8 vCPUs (AMD EPYC).", "PBEsol single points in our DFT code, with a search for lower electronic states (96 atoms): 170 s on 16 vCPUs (AMD EPYC).", "the phases, bands and saddle relaxed again in LDA, in our DFT code, with steps from PET-MAD (96 atoms): 3,619 s on 8 vCPUs (AMD EPYC).", "tighter LDA relaxations of the phases in our DFT code (96 atoms): 349 s on 8 vCPUs (AMD EPYC).", "LDA single points in our DFT code, with a search for lower electronic states (96 atoms): 119 s on 16 vCPUs (AMD EPYC).", "HSE06 single points in our DFT code, with a search for lower electronic states (96 atoms): 96 s on one H200.", "r²SCAN+rVV10 single points in our DFT code, with a search for lower electronic states and Berry phases (96 atoms): 1,232 s on 16 vCPUs (AMD EPYC).", "r²SCAN single points in our DFT code, with a search for lower electronic states and Berry phases (96 atoms): 1,094 s on 16 vCPUs (AMD EPYC).", "PBEsol single points in our DFT code, with a search for lower electronic states and Berry phases (96 atoms): 398 s on 16 vCPUs (AMD EPYC).", "LDA single points in our DFT code, with a search for lower electronic states and Berry phases (96 atoms): 401 s on 16 vCPUs (AMD EPYC).", "r²SCAN+rVV10 single points in our DFT code, with a search for lower electronic states, 3 runs (96 atoms): 174 to 234 s each on 16 vCPUs (AMD EPYC, Intel Xeon).", "HSE06 single points in our DFT code, with a search for lower electronic states (96 atoms): 87 s on one H100."]}